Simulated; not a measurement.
{"formula": "Y3InO6", "space_group": "R-3", "property": "relaxed structure and formation energy", "method": {"name": "r²SCAN", "program": "dft", "known_error": "On oxides and halides in our tests, it missed measured formation enthalpies by 0.07 eV per atom and volumes by 1% on average. Its competing phases and elements may have used any of our builds. Put on one zero, their energies agreed within 0.13 meV per atom in nine of ten, but about one magnetic run in fifty ended in another state."}, "notes": ["A learned potential took the relaxation's first steps, and DFT finished it. No distortion of lower symmetry was looked for, except any that an order of spins or orbitals brings, so the crystal may be unstable against one.", "The hull is built from a list of measured and predicted phases of these elements, in the same method. Most of those were relaxed by a learned potential and then loosely by DFT, which in a few left the potential's cell as it was.", "In our tests the cohesive energies of 22 transition metals missed by 0.4 eV per atom on average, and a compound carries its elements' errors in proportion.", "A label such as In1 counts that element's sites, in the structure's order.", "The formation energy is relative to hcp Y (ferromagnetic in r²SCAN, unlike the real metal; the moments lower that metal by about 40 meV per Y atom), tetragonal In and O₂ molecules.", "The gap in r²SCAN is typically 20 to 30% too narrow, by our tests."], "caution": "Some of these results are doubtful; see the notes after them.", "values": {"formation_energy_eV_per_atom": -3.358, "energy_above_hull_meV_per_atom": 9, "cohesive_energy_eV_per_atom": 6.54, "band_gap_eV": 4.23, "gap_is_direct": false, "least_direct_gap_eV": 4.42, "density_g_per_cm3": 5.48, "volume_Å3_per_atom": 14.47, "magnetic_order": "none", "dimensions_of_bonding": 3, "is_polar": false, "nearest_neighbours_Å": {"In–O": 2.16, "Y–O": 2.22}, "neighbours": {"Y": "6 O at 2.22 to 2.34 Å", "In1": "6 O at 2.16 Å [InO₆ octahedron, angles 84 to 96°]", "In2": "6 O at 2.20 Å [InO₆ octahedron, angles 82 to 98°]", "O1": "1 In at 2.20 Å and 3 Y (1 at 2.22 and 2 at 2.34 Å)", "O2": "1 In at 2.16 Å and 3 Y (1 at 2.25, 1 at 2.29 and 1 at 2.30 Å)"}, "shortest_distances_of_other_pairs_Å": {"Y–In": 3.29, "Y–Y": 3.49}, "lowest_mixture_of_other_formulas": [{"formula": "Y2O3", "space_group": "Ia-3", "share_of_atoms": 0.75, "formation_energy_eV_per_atom": -3.871, "structure_is_from": "the Materials Project"}, {"formula": "In2O3", "space_group": "Ia-3", "share_of_atoms": 0.25, "formation_energy_eV_per_atom": -1.851, "structure_is_from": "the Materials Project"}], "energy_above_that_mixture_meV_per_atom": 9}, "measured": ["Measured on Y1.5In0.5O3 (alloy, Ia-3): band gap 4.7 eV (film, UV-vis transmission)."], "structure": {"cell": {"a": 9.52, "c": 11.063}, "sites": [["Y", "18f", 0.0407, 0.2665, 0.2065], ["In", "3a", 0, 0, 0], ["In", "3b", 0, 0, 0.5], ["O", "18f", 0.0267, 0.2136, 0.4028], ["O", "18f", 0.028, 0.1872, 0.8752]], "relaxed_in": "r²SCAN", "before_relaxation": {"source": "a calculated one from the Alexandria database", "space_group": "R-3", "cell": {"a": 9.608, "c": 11.193}, "sites": [["Y", "18f", 0.0406, 0.2664, 0.2071], ["In", "3a", 0, 0, 0], ["In", "3b", 0, 0, 0.5], ["O", "18f", 0.0268, 0.2148, 0.403], ["O", "18f", 0.0281, 0.1869, 0.8742]]}}, "notes_on_the_results": {"notes": ["Through its 6 O, Y shares edges with 4 Y and 2 In, and corners with 4 Y (Y–O–Y 123 to 127°) and 2 In. Through its 6 O, each In shares edges with 6 Y, and corners with 6 Y.", "Learned potentials relaxed some other structures of this formula and put them higher, and DFT didn't calculate them, so one may still be lower. The nearest is in space group Cmc2_1, and is estimated to lie about 50 meV per atom higher.", "The relaxed crystal is itself among the listed phases, one built by analogy.", "No moments survive from a start with parallel spins.", "The band gap is indirect, from the zone-boundary point k = (0.5, 0.5, 0) to Γ. The least direct gap lies at Γ. Here k is in the reciprocal axes of the conventional cell."]}, "run_times": {"relaxation_and_ground_state": ["The learned potential PET-MAD, first guess at the structure, which DFT may not use (20 atoms): 12 s on 4 vCPUs (AMD EPYC).", "r²SCAN single point, 2 runs (20 atoms): 13 s (32 k-points, spin-polarised) and 18 s (128 k-points) on 4 vCPUs.", "r²SCAN relaxation (20 atoms, 32 k-points, 4 steps): 17 s on 4 vCPUs (Intel Xeon Platinum 8488C).", "r²SCAN single point with band energies, 2 runs (20 atoms, 32 k-points): 6 s (bands at 32 k-points) and 8 s (bands at 55 k-points) on 16 vCPUs (AMD EPYC).", "Together these used 7.7 vCPU-minutes."]}}